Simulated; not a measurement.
{"film": "amorphous TeO₂", "guest": "Cu", "charge": "0", "method": "Plane-wave PAW DFT in our DFT code, at Γ, in fixed periodic cells with one added atom of the guest. Many starts were proposed by a learned potential, and r²SCAN found every structure here, with a cutoff of 330 eV, coarse grids and a held total spin. Energies are single points at those structures, with a free spin and the program's search for lower electronic states, in r²SCAN, r²SCAN+rVV10 and PBEsol at 570 eV, and in HSE06 and DD-PBE0 at 510 eV. (The cutoffs are smooth, and the program's warnings quote their upper ends, 10% higher.) Another method may prefer another site, spin or path than r²SCAN's. DD-PBE0 is PBE0 with 1/ε∞ of exact exchange, here 0.22. A full shell with a wide gap was tested for a magnetic state only in r²SCAN. There is no spin–orbit coupling, and no thermal or zero-point term. A cell's highest filled and lowest empty Kohn–Sham levels are given where they lie at the guest, shifted for its images, which can put them outside the gap.", "cells": "The film is modelled by 6 periodic cells, with no surface, which were chosen from 8 for a low energy and a wide gap. First the learned potential PET-MAD-S 1.6 quenched them from the melt at a median rate of about 50 K/ps, with springs to keep hot anions from pairing. r²SCAN, in an earlier build of our DFT code, then aged each by keeping whichever of over 100 local disturbances lowered it, and r²SCAN+rVV10 relaxed it to zero stress. This record uses 2 of them.", "check_against_measurements": "This film and charge haven't been checked. In the method's main check, which it missed, singly charged ions' barriers in SiO₂ and As₂Se₃ were about a quarter too low. Six looser comparisons were from 56% too low to 31% too high, and four disputed or doubtful measurements were missed by factors of 2 to 9.", "known_errors": "Cells' barriers scatter by a median 21% of their mean. A missed chain leaves a barrier too high, and a missed site too low. Searched twice as hard from another seed, 11 barriers under 2.8 eV moved by a mean of 7% (37% at worst). Higher ones are usually too high: 11 moved by a mean of 12% (39% at worst), mostly downwards. The RPA, at r²SCAN's structures, differed from 113 full shells' barriers by a mean of 4%, and VASP's r²SCAN from 14 barriers by 1%. In cells four times as large, 9 barriers at charge +1 moved by a mean of 1.4%, and 3 other saddles weren't found again. Real films have rarer and deeper traps, and other defects, than a few small cells do.", "film_alone": {"atoms_in_a_cell": {"O": 68, "Te": 34}, "density_g_per_cm3": 5.61, "r²SCAN_permittivity_at_Γ_as_a_median_of_three_cells": {"static": 24.56, "optical": 4.49}, "gap_at_Γ_eV": {"r²SCAN": 3.12, "r²SCAN+rVV10": 3.09, "PBEsol": 2.74, "HSE06": 3.91, "DD-PBE0": 4.42}}, "definitions": "A cell's barrier is the highest top on the lowest chain of hops found that takes the guest from its lowest site to a site at least 10 Å away, and counts from the lowest site. The search, in r²SCAN, pulled the guest from the low sites in many directions, ran elastic bands between some of them, converged the saddles that mattered, and relaxed to both sides of each. The other methods were run only at the first site and r²SCAN's one or two highest tops, so they can miss their own highest. It's that atom's own barrier, with no field and no other defect. The charge is the whole cell's, and the barrier has no correction for its images. The film's strain energy is that of its atoms as they stand, with the guest taken away, over the untouched film. Its lasting change compares the last site with the first, each emptied and relaxed. Two of the film's atoms count as bonded up to 0.33 Å over their covalent radii's sum, unless both are Si, Ge, B or P and they share two or more N, O or C neighbours. A bond is listed as broken or made only if their distance also changes by over 0.5 Å, and a metal's contacts with metals, Si or Ge aren't listed.", "this_charge's_mean_energy_over_the_stablest_at_mid-gap_eV": {"r²SCAN": 0.26, "HSE06": 0.46}, "mean_barrier_eV": {"r²SCAN": 1.25, "r²SCAN+rVV10": 1.25, "PBEsol": 0.97, "HSE06": 1.31, "DD-PBE0": 1.24}, "methods_spread_percent_of_r²SCAN's": 27, "methods_agree_on_the_cells'_order": true, "rates": {"about": "log₁₀ of the rate a second of such a move, from each method's mean barrier, with an assumed prefactor of 10¹³ a second, no field, and the film and the charge unchanged. An error of 0.2 eV is 1.5 powers of ten at 400 °C.", "100 °C": {"r²SCAN": -3.9, "r²SCAN+rVV10": -3.9, "PBEsol": -0.1, "HSE06": -4.7, "DD-PBE0": -3.7, "r²SCAN's_slowest_and_fastest_cells": [-8.4, 0.6]}, "400 °C": {"r²SCAN": 3.6, "r²SCAN+rVV10": 3.6, "PBEsol": 5.7, "HSE06": 3.2, "DD-PBE0": 3.7, "r²SCAN's_slowest_and_fastest_cells": [1.1, 6.1]}}, "by_cell": {"cell 1": {"search": "705 pulls and 28 bands met 241 sites and 82 converged saddles, in 23,886 force calls, of which the last 3,849 gained little or nothing. It had gone on from a lower site that was found after it first ended.", "barrier_eV": {"r²SCAN": 0.92, "r²SCAN+rVV10": 0.92, "PBEsol": 0.52, "HSE06": 1.02, "DD-PBE0": 0.94}, "r²SCAN": {"lowest_site": {"film's_bonds_changed": {"broken": {"Te–O": 24}, "made": {"Te–O": 26}}, "neighbours_Å": "O 1.93, O 1.93, O 1.96, O 2.04, O 2.16", "guest's_Bader_charge_e": 1.19, "cell's_moment_μB": 1.0, "guest's_Hirshfeld_moment_μB": 0.65, "lowest_empty_level": {"over_the_film's_valence_edge_eV": 2.12, "share_on_the_guest": 0.59}, "film's_strain_energy_eV": 5.27, "atoms_within_3.6_Å_of_the_guest_xyz": "O 1.52 1.10 -0.46; O 0.56 -1.43 -1.17; O -1.09 1.55 0.51; O -1.52 -0.95 0.97; O 1.26 -0.52 1.67; Te -1.10 -2.26 -1.44; Te -2.44 0.60 1.46; Te 3.20 0.31 -0.10; Te 1.48 2.08 2.01; O -1.44 -0.78 -2.84; Te 0.27 -0.99 3.19; O -0.96 0.61 3.17"}, "highest_top": {"distance_from_the_lowest_site_Å": 5.2, "film's_bonds_changed_since_then": {"broken": {"Te–O": 5}, "made": {"Te–O": 8}}, "neighbours_Å": "O 2.00, O 2.05, O 2.33, Te 2.65, Te 2.74", "guest's_Bader_charge_e": 0.73, "cell's_moment_μB": 1.0, "guest's_Hirshfeld_moment_μB": 0.01, "film's_strain_energy_eV": 1.75, "atoms_within_3.6_Å_of_the_guest_xyz": "O 0.82 1.03 1.50; O 1.94 0.19 -0.64; O -0.99 -0.73 1.97; Te 0.17 -2.07 -1.64; Te -2.19 1.29 -1.01; O 2.06 -1.82 0.90; O 0.83 1.02 -2.75; O -1.88 1.70 1.78; Te -0.36 1.12 2.91; Te 3.06 0.04 0.92; O -1.33 -1.47 -2.54; O -1.03 2.94 -1.47; O -3.50 -0.05 -0.27; O -2.01 -2.89 0.25"}, "hops": [{"top_eV": 0.31, "neighbours_at_the_top_Å": "O 1.86, O 1.93, O 1.97, O 2.06, O 2.51", "next_site_eV": 0.15, "neighbours_there_Å": "O 1.87, O 1.88, O 1.92, O 2.13", "guest_moves_Å": 0.2, "film's_largest_move_Å": 0.8}, {"top_eV": 0.28, "neighbours_at_the_top_Å": "O 1.93, O 1.94, O 2.05, O 2.12", "next_site_eV": 0.16, "neighbours_there_Å": "O 1.94, O 1.95, O 2.09, O 2.17", "guest_moves_Å": 0.3, "film's_largest_move_Å": 0.4}, {"top_eV": 0.74, "neighbours_at_the_top_Å": "O 1.82, O 1.95, O 2.26, Te 3.02", "next_site_eV": 0.54, "neighbours_there_Å": "O 1.84, O 1.87, O 2.40", "guest_moves_Å": 2.1, "film's_largest_move_Å": 1.6, "lesser_sites_passed": 3}, {"top_eV": 0.87, "neighbours_at_the_top_Å": "O 1.94, O 1.99, O 2.19, O 2.21, Te 2.54", "next_site_eV": 0.51, "neighbours_there_Å": "O 1.92, O 1.93, O 2.05, Te 2.71, Te 2.96, Te 2.97", "guest_moves_Å": 2.5, "film's_largest_move_Å": 0.9, "lesser_sites_passed": 1}, {"top_eV": 0.92, "neighbours_at_the_top_Å": "O 2.00, O 2.05, O 2.33, Te 2.65, Te 2.74", "next_site_eV": 0.14, "neighbours_there_Å": "O 1.91, O 1.91, O 2.05, O 2.11, Te 2.54", "guest_moves_Å": 3.3, "film's_largest_move_Å": 0.8, "lesser_sites_passed": 2}, {"top_eV": 0.78, "neighbours_at_the_top_Å": "O 1.99, O 2.02, O 2.08, O 2.29", "next_site_eV": 0.59, "neighbours_there_Å": "O 1.88, O 1.89, Te 3.23", "guest_moves_Å": 3.6, "film's_largest_move_Å": 1.3, "lesser_sites_passed": 3}], "film's_bonds_changed_at_the_end": {"broken": {"Te–O": 3}, "made": {"Te–O": 5}}, "lasting_change_in_the_film_eV": -0.2}}, "cell 2": {"search": "429 pulls and 13 bands met 156 sites and 40 converged saddles, in 11,481 force calls, of which the last 4,052 gained little or nothing. It had gone on from a lower site that was found after it first ended.", "barrier_eV": {"r²SCAN": 1.59, "r²SCAN+rVV10": 1.59, "PBEsol": 1.41, "HSE06": 1.59, "DD-PBE0": 1.55}, "r²SCAN": {"lowest_site": {"film's_bonds_changed": {"broken": {"Te–O": 5}, "made": {"Te–O": 5}}, "neighbours_Å": "O 1.88, O 1.89, O 2.19, O 2.22, Te 2.58, Te 3.18", "guest's_Bader_charge_e": 0.93, "cell's_moment_μB": 1.0, "guest's_Hirshfeld_moment_μB": 0.47, "highest_filled_level": {"over_the_film's_valence_edge_eV": 1.04, "share_on_the_guest": 0.23}, "lowest_empty_level": {"over_the_film's_valence_edge_eV": 2.09, "share_on_the_guest": 0.44}, "film's_strain_energy_eV": 3.38, "atoms_within_3.6_Å_of_the_guest_xyz": "O -0.61 1.77 0.11; O 1.44 -1.22 0.11; O 0.08 -0.24 2.17; O -1.98 -0.85 0.54; Te -0.94 -0.28 -2.39; Te 1.74 -1.66 1.96; Te -2.42 2.03 -0.18; Te 2.42 1.92 0.77; O -2.33 1.02 -1.98; Te -1.37 -1.37 2.71; O -2.06 -1.80 -2.05; O 2.31 2.36 -1.08; O 0.22 -2.78 2.14; O 2.28 0.20 -2.70; O 0.94 -2.17 -2.69"}, "highest_top": {"distance_from_the_lowest_site_Å": 4.7, "film's_bonds_changed_since_then": {"broken": {"Te–O": 2}, "made": {"Te–O": 1}}, "neighbours_Å": "O 1.86, O 1.93, O 2.46, Te 2.70", "guest's_Bader_charge_e": 0.77, "cell's_moment_μB": 1.0, "film's_strain_energy_eV": 3.11, "atoms_within_3.6_Å_of_the_guest_xyz": "O 0.65 1.30 -1.16; O 0.27 -0.75 1.75; O -1.17 -1.06 -1.89; Te -1.55 1.99 0.96; O 0.35 -2.85 0.22; Te 1.94 -1.97 0.86; O 2.24 -0.61 -2.12; O -2.51 1.73 -0.80; Te 2.41 1.39 -1.71; O 3.31 0.69 -0.16"}, "hops": [{"top_eV": 0.3, "neighbours_at_the_top_Å": "O 1.89, O 1.91, Te 2.48, O 2.48", "next_site_eV": 0.12, "neighbours_there_Å": "O 1.91, O 2.02, O 2.09, O 2.19, Te 2.55", "guest_moves_Å": 1.7, "film's_largest_move_Å": 0.5, "lesser_sites_passed": 1}, {"top_eV": 1.59, "neighbours_at_the_top_Å": "O 1.86, O 1.93, O 2.46, Te 2.70", "next_site_eV": 1.13, "neighbours_there_Å": "O 1.89, O 2.01, O 2.06, O 2.43, Te 2.65", "guest_moves_Å": 4.6, "film's_largest_move_Å": 0.6, "lesser_sites_passed": 2}, {"top_eV": 1.43, "neighbours_at_the_top_Å": "O 1.90, O 1.91, O 2.30, O 2.48, O 2.52", "next_site_eV": 1.19, "neighbours_there_Å": "O 1.89, O 1.90, O 2.19, Te 2.66", "guest_moves_Å": 3.5, "film's_largest_move_Å": 0.5, "lesser_sites_passed": 2}, {"top_eV": 1.42, "neighbours_at_the_top_Å": "O 1.89, O 1.91, O 2.28, O 2.32, Te 2.57", "next_site_eV": 1.11, "neighbours_there_Å": "O 1.86, O 1.89, O 2.38, Te 3.26, Te 3.28", "guest_moves_Å": 2.5, "film's_largest_move_Å": 0.3}, {"top_eV": 1.48, "neighbours_at_the_top_Å": "O 1.97, O 2.02, O 2.12, Te 2.53, Te 3.20", "next_site_eV": 1.4, "neighbours_there_Å": "O 1.87, O 1.88, O 2.21, Te 2.64", "guest_moves_Å": 2.1, "film's_largest_move_Å": 0.7, "lesser_sites_passed": 1}], "film's_bonds_changed_at_the_end": {"broken": {"Te–O": 2}, "made": {"Te–O": 1}}, "lasting_change_in_the_film_eV": 0.0}}}, "doubts": ["Some of these results are doubtful; see the notes after them."], "notes_on_the_results": {"doubts": ["At the highest top in cell 1, in r²SCAN, r²SCAN+rVV10, PBEsol, HSE06 and DD-PBE0, much of the spin lies in the film, away from the guest.", "At the highest top in cell 2, in r²SCAN, r²SCAN+rVV10, PBEsol, HSE06 and DD-PBE0, much of the spin lies in the film, away from the guest."]}, "run_times": ["further relaxations at one charge, in r²SCAN at the searches' cutoff, in our DFT code, 2 runs (103 atoms): 117 to 139 s each on one H200.", "a stretch of the search for hops, in r²SCAN at the searches' cutoff, in our DFT code, 2 runs (103 atoms): 1,249 to 1,762 s each on one H200.", "bands that could complete a lower chain, in r²SCAN at the searches' cutoff, in our DFT code, 3 runs (103 atoms): 22 to 172 s each on one H100.", "relaxations of the film with the guest taken out, in r²SCAN at the searches' cutoff, in our DFT code, 4 runs (102 atoms): 390 to 500 s each on 4 vCPUs (AMD EPYC 9755).", "single points in r²SCAN, with the search for lower states, in our DFT code, 10 runs (102 to 103 atoms): 52 to 1,758 s each on 8 vCPUs (AMD EPYC 9755).", "a stretch of the search for hops, in r²SCAN at the searches' cutoff, in our DFT code, 2 runs (103 atoms): 1,083 to 2,998 s each on one H100.", "single points in r²SCAN, then r²SCAN+rVV10, then PBEsol, with the search for lower states, in our DFT code, 6 runs (103 atoms): 319 to 553 s each on 8 vCPUs (AMD EPYC 9755).", "single points in HSE06, then DD-PBE0, with the search for lower states, in our DFT code, 6 runs (103 atoms): 31 to 35 s each on one H100."]}